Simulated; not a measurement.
{"title": "P (second layer) + Si (top layer) → P (top layer) + Si (second layer), on Si(001)-2×1, strained by +3.0% in its plane", "sort": "direct exchange between the top two layers", "process": "epitaxy on Si from the vapour, or its doping, pretreatment or contamination", "equation": "P (second layer) + Si (top layer) → P (top layer) + Si (second layer)", "surface": "Si(001)-2×1, strained by +3.0% in its plane: rows of dimers, eight to a cell. It is clean.", "series": [{"series": "direct exchange between the top two layers, as the strain changes (dopant: P; crystal: Si; face: (001)-2×1; cover: none)", "what_changes": "the strain", "here": "strained by +3.0% in its plane"}, {"series": "direct exchange between the top two layers, as the dopant changes (crystal: Si; face: (001)-2×1; cover: none; strain: strained by +3.0% in its plane)", "what_changes": "the dopant", "here": "P"}], "method": {"slab": "The slab has 7 atomic layers, and was built, before its strain, at the bulk's r²SCAN+rVV10 lattice constants. Its lowest two layers are held, as is the underside's ending of H. The top's reconstruction and cover were chosen, and weren't tested against others. For this record DFT relaxed all but the 64 held atoms of the slab's 144 (Si₁₁₁PH₃₂), in a periodic cell of 15.84 by 15.84 Å at 90° (2.51 nm²) that is 22.5 Å high.", "dft": "Plane-wave PAW DFT in our DFT code, with a cutoff of 510 eV (around which the plane waves fade out), the single k-point (0.25, 0.25), Gaussian smearing of 0.02 eV and a dipole correction. Structures were converged on r²SCAN+rVV10's own forces, to 0.03 eV/Å unless a doubt says otherwise, by our optimiser, in which a learned potential only chooses the next point. Each energy is then a single point with a search for lower electronic states, magnetic ones included. The values in HSE06-D3(BJ), rev-vdW-DF2 and RPBE are such single points on r²SCAN+rVV10's structures, and not those methods' own minima or saddles. RPBE has no dispersion term, so can put a state that dispersion binds, as it does a large adsorbed molecule, far too high.", "search": "Paths were searched with the potential PET-MAD (PET-MAD-S 1.6, learned from r²SCAN without spin), with D3(BJ) added. It relaxed 32 chains of images to 2 given ends, and found 32 paths, repeats included. 5 of the lowest paths were then tried in DFT. The record gives one that runs downhill from the gas if there is one, and otherwise the lowest, preferring those without side reactions. Each saddle has a negative curvature in DFT, and was followed down on both sides. A lower path, or another reaction altogether, may exist.", "zero_point_terms": "They are harmonic, from the vibrations of 7 atoms at and around the reacting bonds, with all the others held. Each is for r²SCAN+rVV10's own states, and needn't suit a method whose value is between others. ", "warnings": "The optimiser's points go through the program's interface for dynamics, which can warn of a trajectory's energy whenever the search jumps to an unrelated structure. A real change of electronic state at a given structure shows against its single point, and is then listed as a doubt."}, "known_errors": ["This sort of step hasn't been checked against measurements. Where 17 of our saddles' energies from the gas were set against experiments, mostly for small molecules on silicon and metals, r²SCAN+rVV10 was off by 0.38 eV on average (70% of their mean size), and too low in 16. On the same structures the error was 0.30 eV (55%) in rev-vdW-DF2, 0.28 eV (51%) in RPBE.", "In 94 random steps of this kind, a second search with two to four times the tries found a path more than 0.1 eV lower, or one with no barrier, in 6, where barriers averaged 1.0 eV. Six slower ones hadn't ended, and neither search can find a mechanism that wasn't among its routes.", "On our structures, mostly of non-metals, VASP's single points repeated 133 of r²SCAN+rVV10's barriers to 0.008 eV on average (1% of their mean size), and 159 reaction energies to 0.012 eV (1%). A finer k-mesh moved such values by under 0.01 eV on average (under 1%), and by 0.17 eV at most.", "Energies are electronic ones, extrapolated to no smearing, with no zero-point, thermal or entropy terms and no spin–orbit coupling. They hold for this slab and coverage, and the slab's size wasn't varied for this case."], "doubts": ["Some of these results are doubtful; see the notes after them."], "reacting_bonds": {"site_and_mechanism": "the two bonded atoms swap places directly, with no adatom or vacancy to help"}, "outcome": "5 saddles were found on the path.", "values": [{"quantity": "barrier", "definition": "The energy of saddle 3 less that of the surface before the step. It's the path's largest rise from a minimum to a later saddle.", "eV": {"r²SCAN+rVV10": 1.21, "HSE06-D3(BJ)": 1.34, "rev-vdW-DF2": 1.24, "RPBE": 1.28}, "agreement": "The slab's 3 methods with dispersion span 0.13 eV, or 11% of r²SCAN+rVV10's value.", "zero_point_term_to_add_eV": {"r²SCAN+rVV10": -0.01}}, {"quantity": "reverse barrier", "definition": "The energy of saddle 3 less that of the path's end. It's the largest such rise on the way back from the path's end.", "eV": {"r²SCAN+rVV10": 1.95, "HSE06-D3(BJ)": 2.0, "rev-vdW-DF2": 1.7, "RPBE": 1.73}, "agreement": "The slab's 3 methods with dispersion span 0.30 eV, or 15% of r²SCAN+rVV10's value.", "zero_point_term_to_add_eV": {"r²SCAN+rVV10": -0.03}}, {"quantity": "reaction energy", "definition": "The energy of the path's end less that of the surface before the step. It's negative where the step releases energy. The product is the minimum in which this path ends, and may not be the lowest.", "eV": {"r²SCAN+rVV10": -0.74, "HSE06-D3(BJ)": -0.66, "rev-vdW-DF2": -0.46, "RPBE": -0.46}, "agreement": "The slab's 3 methods with dispersion agree on the sign, and span 0.28 eV, or 38% of r²SCAN+rVV10's value. RPBE, without dispersion, has the same sign as r²SCAN+rVV10.", "zero_point_term_to_add_eV": {"r²SCAN+rVV10": 0.02}}], "rate_constants": {"about": "log₁₀ of rates in s⁻¹ over one saddle at one site, by harmonic transition-state theory. Each takes its method's energies, and r²SCAN+rVV10's quantum vibrations of the atoms that the zero-point terms cover, with those under 50 cm⁻¹ raised to that. The spread is that of the methods with dispersion. It isn't the whole error, since tunnelling, other paths, anharmonic motion and the other atoms' entropy are left out. None is given where a barrier is too low for the theory, or from a molecule that the method binds by under 3kT. They haven't been checked against measurements, and aren't rates of growth or etching.", "tables": [{"of": "From the surface before the step over saddle 3. ", "rates": [{"celsius": 400, "log10_per_second": {"r²SCAN+rVV10": 3.8, "HSE06-D3(BJ)": 2.8, "rev-vdW-DF2": 3.5, "RPBE": 3.3}, "spread_in_decades": 1.0}, {"celsius": 600, "log10_per_second": {"r²SCAN+rVV10": 5.9, "HSE06-D3(BJ)": 5.1, "rev-vdW-DF2": 5.7, "RPBE": 5.4}, "spread_in_decades": 0.8}, {"celsius": 800, "log10_per_second": {"r²SCAN+rVV10": 7.2, "HSE06-D3(BJ)": 6.5, "rev-vdW-DF2": 7.0, "RPBE": 6.8}, "spread_in_decades": 0.7}, {"celsius": 1000, "log10_per_second": {"r²SCAN+rVV10": 8.0, "HSE06-D3(BJ)": 7.5, "rev-vdW-DF2": 7.9, "RPBE": 7.8}, "spread_in_decades": 0.5}]}, {"of": "Backwards from the path's end over saddle 3. ", "rates": [{"celsius": 400, "log10_per_second": {"r²SCAN+rVV10": -1.3, "HSE06-D3(BJ)": -1.7, "rev-vdW-DF2": 0.5, "RPBE": 0.3}, "spread_in_decades": 2.2}, {"celsius": 600, "log10_per_second": {"r²SCAN+rVV10": 2.0, "HSE06-D3(BJ)": 1.7, "rev-vdW-DF2": 3.4, "RPBE": 3.2}, "spread_in_decades": 1.7}, {"celsius": 800, "log10_per_second": {"r²SCAN+rVV10": 4.1, "HSE06-D3(BJ)": 3.9, "rev-vdW-DF2": 5.3, "RPBE": 5.1}, "spread_in_decades": 1.4}, {"celsius": 1000, "log10_per_second": {"r²SCAN+rVV10": 5.5, "HSE06-D3(BJ)": 5.3, "rev-vdW-DF2": 6.5, "RPBE": 6.4}, "spread_in_decades": 1.2}]}]}, "notes": ["Where two minima follow each other on the path, the saddle between them wasn't located. They can differ in conformation or in bonding.", "HSE06-D3(BJ)'s values are less sure, since the program warned of the surface before the step, saddle 1, saddle 2, saddle 3, saddle 4, saddle 5 and the path's end (dispersion reference change, gap may close).", "RPBE's values are less sure, since the program warned of the path's end (changed order)."], "states": {"about": "All of these are r²SCAN+rVV10's, unless a key names another method. An atom's number is its place in the cell, and a bonded neighbour is any atom within about 1.3 times the sum of the covalent radii, which at a saddle can be a mere contact. Energies count from the surface before the step, with any arriving gas far away. An imaginary wavenumber is from DFT's curvature along a direction that the optimiser's model gave, so its size is a lower limit. Bader's charges are left out where their basins were doubtful, and on a slab with covalent bonds between like atoms, where their signs can mislead. Löwdin's are on another scale, and are too positive by the electrons that their orbitals miss, as their mean shows. Atoms' moments are Hirshfeld's. A slab's gap and edges are those of the whole thin slab at its k-points, surface states and underside included, so they aren't the material's own. Those points omit Γ, so they can overstate even the slab's gap, and serve only to compare states. The dipole is the whole cell's, and is positive where its positive end is on top.", "in_order": [{"state": "the surface before the step", "is": "a minimum", "energy_eV": 0.0, "bonded_neighbours_Å": {"P23": "Si7 2.31, Si39 2.33, Si38 2.41, Si11 2.42", "Si7": "P23 2.31, Si8 2.32, Si19 2.34"}, "loewdin_charges_e": {"P23": 0.01, "Si7": 0.23, "mean of all atoms": 0.04}, "moments_muB": {"cell": 1.0, "Si1": 0.43, "Si2": -0.32, "Si12": 0.21, "Si7": 0.14}, "gap_eV": {"r²SCAN+rVV10": 0.36, "HSE06-D3(BJ)": 0.51}, "band_edges_from_the_vacuum_eV": {"r²SCAN+rVV10": {"highest_filled": -5.13, "lowest_empty": -4.77}, "HSE06-D3(BJ)": {"highest_filled": -5.13, "lowest_empty": -4.62}}, "dipole_e_Å": -0.35}, {"state": "the path's start", "is": "a minimum", "energy_eV": 0.0}, {"state": "intermediate 1", "is": "a minimum", "energy_eV": 0.31}, {"state": "saddle 1", "is": "a saddle", "energy_eV": 0.78, "imaginary_wavenumber_per_cm": 152, "bonded_neighbours_Å": {"P23": "Si11 2.27, Si7 2.28, Si38 2.34", "Si7": "P23 2.28, Si19 2.33, Si8 2.34, Si35 2.85"}, "loewdin_charges_e": {"P23": -0.1, "Si7": 0.23, "mean of all atoms": 0.04}, "moments_muB": {"cell": 1.0, "Si1": 0.43, "Si2": -0.32, "Si4": 0.16, "Si7": 0.13}, "gap_eV": {"r²SCAN+rVV10": 0.21, "HSE06-D3(BJ)": 0.37}, "dipole_e_Å": -0.34, "other_bonds_since_the_reactants": "Si11–Si39 formed, and P23–Si39 parted"}, {"state": "intermediate 2", "is": "a minimum", "energy_eV": 0.34, "other_bonds_since_the_reactants": "Si11–Si39 formed, and P23–Si39 parted"}, {"state": "intermediate 3", "is": "a minimum", "energy_eV": 0.33, "other_bonds_since_the_reactants": "Si11–Si39 formed, and P23–Si39 parted"}, {"state": "saddle 2", "is": "a saddle", "energy_eV": 1.0, "imaginary_wavenumber_per_cm": 137, "bonded_neighbours_Å": {"P23": "Si7 2.25, Si38 2.37, Si19 2.78", "Si7": "P23 2.25, Si39 2.31, Si55 2.35, Si8 2.37, Si24 2.83"}, "loewdin_charges_e": {"P23": -0.06, "Si7": 0.21, "mean of all atoms": 0.04}, "moments_muB": {"cell": 1.0, "Si1": 0.43, "Si4": 0.41, "Si2": -0.33}, "gap_eV": {"r²SCAN+rVV10": 0.32, "HSE06-D3(BJ)": 0.59}, "dipole_e_Å": -0.29, "other_bonds_since_the_reactants": "Si3–Si35, Si7–Si24, Si7–Si39, Si7–Si55, Si11–Si39, Si12–Si39 and Si19–P23 formed, and Si7–Si19, P23–Si39 and Si39–Si55 parted"}, {"state": "intermediate 4", "is": "a minimum", "energy_eV": 0.75, "other_bonds_since_the_reactants": "Si7–Si24, Si7–Si39, Si7–Si55, Si11–Si39, Si12–Si39 and Si19–P23 formed, and Si7–Si19, Si11–P23, P23–Si39 and Si39–Si55 parted"}, {"state": "saddle 3", "is": "a saddle", "energy_eV": 1.21, "imaginary_wavenumber_per_cm": 139, "bonded_neighbours_Å": {"P23": "Si7 2.20, Si19 2.32, Si8 2.87", "Si7": "P23 2.20, Si39 2.28, Si55 2.30, Si8 2.44, Si24 2.60"}, "loewdin_charges_e": {"P23": -0.04, "Si7": 0.22, "mean of all atoms": 0.04}, "moments_muB": {"cell": 1.0, "Si3": 0.45, "Si1": 0.43, "Si2": -0.35, "Si16": 0.11}, "gap_eV": {"r²SCAN+rVV10": 0.24, "HSE06-D3(BJ)": 0.45}, "dipole_e_Å": -0.23, "other_bonds_since_the_reactants": "Si7–Si24, Si7–Si39, Si7–Si55, Si8–P23, Si11–Si39, Si12–Si39 and Si19–P23 formed, and Si7–Si19, Si11–P23, P23–Si38, P23–Si39 and Si39–Si55 parted"}, {"state": "intermediate 5", "is": "a minimum", "energy_eV": 0.49, "other_bonds_since_the_reactants": "Si7–Si24, Si7–Si39, Si7–Si55, Si8–P23, Si11–Si39, Si12–Si39 and Si19–P23 formed, and Si7–Si19, Si11–P23, P23–Si38, P23–Si39 and Si39–Si55 parted"}, {"state": "saddle 4", "is": "a saddle", "energy_eV": 0.81, "imaginary_wavenumber_per_cm": 205, "bonded_neighbours_Å": {"P23": "Si7 2.22, Si8 2.27, Si19 2.35", "Si7": "P23 2.22, Si39 2.29, Si55 2.34, Si8 2.67"}, "loewdin_charges_e": {"P23": -0.06, "Si7": 0.18, "mean of all atoms": 0.04}, "moments_muB": {"cell": 1.0, "Si1": 0.43, "Si38": 0.38, "Si2": -0.33, "Si8": 0.18}, "gap_eV": {"r²SCAN+rVV10": 0.41, "HSE06-D3(BJ)": 0.66}, "dipole_e_Å": -0.31, "other_bonds_since_the_reactants": "Si7–Si39, Si7–Si55, Si8–P23, Si11–Si39, Si12–Si39 and Si19–P23 formed, and Si7–Si19, Si11–P23, P23–Si38, P23–Si39 and Si39–Si55 parted"}, {"state": "intermediate 6", "is": "a minimum", "energy_eV": 0.22, "other_bonds_since_the_reactants": "Si7–Si38, Si7–Si39, Si7–Si55, Si8–P23, Si11–Si39, Si12–Si39 and Si19–P23 formed, and Si7–Si8, Si7–Si19, Si11–P23, P23–Si38, P23–Si39 and Si39–Si55 parted"}, {"state": "saddle 5", "is": "a saddle", "energy_eV": 0.36, "imaginary_wavenumber_per_cm": 126, "bonded_neighbours_Å": {"P23": "Si7 2.26, Si8 2.30, Si19 2.35", "Si7": "P23 2.26, Si39 2.34, Si38 2.46, Si11 2.63, Si55 2.92"}, "loewdin_charges_e": {"P23": -0.12, "Si7": 0.2, "mean of all atoms": 0.04}, "moments_muB": {"cell": 1.0, "Si8": 0.51, "Si1": 0.44, "Si2": -0.33}, "gap_eV": {"r²SCAN+rVV10": 0.32, "HSE06-D3(BJ)": 0.56}, "dipole_e_Å": -0.27, "other_bonds_since_the_reactants": "Si7–Si11, Si7–Si38, Si7–Si39, Si8–P23, Si11–Si39, Si12–Si39 and Si19–P23 formed, and Si7–Si8, Si7–Si19, Si11–P23, P23–Si38, P23–Si39 and Si39–Si55 parted"}, {"state": "the path's end", "is": "a minimum", "energy_eV": -0.74, "bonded_neighbours_Å": {"P23": "Si8 2.31, Si7 2.32, Si19 2.34", "Si7": "P23 2.32, Si39 2.36, Si11 2.38, Si38 2.43"}, "loewdin_charges_e": {"P23": -0.16, "Si7": 0.16, "mean of all atoms": 0.04}, "moments_muB": {"cell": 1.0, "Si8": 0.54, "Si1": 0.43, "Si11": 0.42, "Si12": -0.36}, "gap_eV": {"r²SCAN+rVV10": 0.4, "HSE06-D3(BJ)": 0.64}, "dipole_e_Å": -0.25, "other_bonds_since_the_reactants": "Si7–Si11, Si7–Si38, Si7–Si39, Si8–P23 and Si19–P23 formed, and Si7–Si8, Si7–Si19, Si11–P23, P23–Si38 and P23–Si39 parted"}]}, "structures": {"about": "Positions in Å of the reacting groups and the atoms that hold them, with the vacuum along +z. The slab is periodic in its plane, so two bonded atoms may be printed a cell apart. The minima and saddles are r²SCAN+rVV10's.", "the path's start": "Si7 8.94 3.93 14.15; Si8 11.12 4.00 14.96; Si11 8.60 7.84 14.99; Si19 8.01 1.86 13.60; P23 8.09 5.99 13.51; Si24 11.76 5.88 13.60; Si35 9.89 1.97 12.12; Si38 5.97 5.93 12.37; Si39 9.92 5.97 12.07; Si55 9.91 3.96 10.85", "saddle 1": "Si7 8.98 3.92 13.94; Si8 11.12 3.99 14.89; Si11 8.97 7.70 13.92; Si19 8.02 1.83 13.60; P23 7.71 5.81 13.86; Si24 11.90 5.87 13.61; Si35 9.89 1.93 12.10; Si38 5.90 5.90 12.39; Si39 10.12 6.09 12.12; Si55 9.85 3.99 10.95", "saddle 2": "Si7 9.59 4.76 13.05; Si8 11.05 4.04 14.77; Si11 8.73 7.64 14.47; Si19 7.87 2.30 13.59; P23 7.58 5.03 14.02; Si24 12.04 5.95 13.80; Si35 9.86 1.79 12.19; Si38 5.95 5.77 12.46; Si39 10.13 6.98 12.66; Si55 9.82 3.79 10.93", "saddle 3": "Si7 9.77 4.81 12.83; Si8 10.93 3.98 14.80; Si11 8.67 7.84 14.83; Si19 8.00 2.10 13.48; P23 8.14 4.29 14.22; Si24 11.87 5.98 13.84; Si35 9.90 1.81 12.08; Si38 6.01 5.80 12.54; Si39 9.73 7.10 12.85; Si55 9.91 3.76 10.79", "saddle 4": "Si7 9.09 4.89 12.77; Si8 10.94 3.92 14.43; Si11 8.69 7.90 14.85; Si19 8.16 1.86 13.59; P23 8.68 3.86 14.70; Si24 11.80 6.03 13.76; Si35 9.89 1.80 12.02; Si38 5.92 5.89 12.33; Si39 9.73 7.08 12.88; Si55 9.84 3.79 10.85", "saddle 5": "Si7 8.29 5.40 13.13; Si8 10.99 3.88 14.62; Si11 8.72 7.63 14.48; Si19 8.14 1.89 13.60; P23 8.69 3.87 14.74; Si24 11.94 5.88 13.76; Si35 9.88 1.96 12.04; Si38 6.01 5.85 12.32; Si39 10.12 6.75 12.57; Si55 9.72 4.02 10.99", "the path's end": "Si7 8.08 5.82 13.57; Si8 10.92 3.96 14.66; Si11 8.74 7.85 14.61; Si19 8.10 2.01 13.59; P23 8.61 3.94 14.82; Si24 11.74 5.92 13.60; Si35 9.88 1.99 12.07; Si38 5.94 5.91 12.41; Si39 9.90 5.93 12.09; Si55 9.92 3.96 10.80"}, "notes_on_the_results": {"doubts": ["In at least one state a bare dimer is flat, with opposed spins, where the clean face's are buckled. "]}, "run_times": ["r²SCAN+rVV10 relaxation in our DFT code, with the learned potential PET-MAD choosing the steps, 5 runs (144 atoms): 302 to 1,349 s each on 16 vCPUs (AMD EPYC, Intel Xeon).", "r²SCAN+rVV10 single point in our DFT code, with a search for lower electronic states, 18 runs (144 atoms): 173 to 604 s each on 16 vCPUs (AMD EPYC, Intel Xeon).", "search for the step's paths with the learned potential PET-MAD and D3(BJ) (144 atoms): 3,803 s on 16 vCPUs (Intel Xeon).", "r²SCAN+rVV10 search for saddles and their ends in our DFT code, with the learned potential PET-MAD choosing the steps (144 atoms): 16,002 s on 16 vCPUs (AMD EPYC).", "rev-vdW-DF2 single point in our DFT code, with a search for lower electronic states (144 atoms): 360 s on 16 vCPUs (Intel Xeon).", "RPBE single point in our DFT code, with a search for lower electronic states (144 atoms): 141 s on 16 vCPUs (AMD EPYC).", "HSE06-D3(BJ) single point in our DFT code, with a search for lower electronic states (144 atoms): 25 s on one H200.", "rev-vdW-DF2 single points on 6 structures in our DFT code, with a search for lower electronic states (144 atoms): 2,061 s on 16 vCPUs (Intel Xeon).", "RPBE single points on 6 structures in our DFT code, with a search for lower electronic states (144 atoms): 1,086 s on 16 vCPUs (AMD EPYC).", "HSE06-D3(BJ) single points on 6 structures in our DFT code, with a search for lower electronic states (144 atoms): 146 s on one H200.", "r²SCAN+rVV10 force constants by finite differences in our DFT code, 7 runs (144 atoms): 1,625 to 4,106 s each on 16 vCPUs (AMD EPYC, Intel Xeon)."]}